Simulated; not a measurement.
{"formula": "Cu2HgSiTe3S", "space_group": "Cm", "property": "surface energy and band edges", "of": {"face": "(1 1 -1)", "terminations": ["S, with Cu at 0.53 Å beneath it as cut", "Hg, with Te at 0.70 Å beneath it as cut"]}, "method": {"name": "r²SCAN+rVV10 on a slab", "program": "dft"}, "notes": ["The cut breaks 2.6 Cu–S (2.27 Å), 2.6 Cu–Te (2.57 Å), 2.6 Hg–S (2.75 Å) and 2.6 Hg–Te (2.78 Å) bonds per nm², for the two new faces together.", "The slab's two sides differ, so its energy and stress are their means, and any pair of numbers is in the order of the terminations.", "The slab is bare and stoichiometric. A learned potential (PET-OMat) chose its cut.", "The values leave out spin–orbit coupling.", "The remaining notes are on the crystal's structure and ground state.", "r²SCAN+rVV10 puts Cu's and Ag's filled d levels too high, so such a compound's gap is typically 0.6 to 1.1 eV too narrow, and can close."], "caution": "Some of these results are doubtful; see the notes after them.", "structure": {"cell": {"a": 8.411, "b": 8.466, "c": 7.002, "beta": 125.91}, "sites": [["Cu", "4b", 0, 0.2233, 0], ["Hg", "2a", 0.5018, 0, 0.4775], ["Si", "2a", 0.0093, 0, 0.455], ["Te", "2a", 0.6353, 0, 0.1895], ["Te", "4b", 0.1296, 0.2261, 0.7465], ["S", "2a", 0.0992, 0, 0.2227]], "relaxed_in": "r²SCAN+rVV10", "starting_structure": "a calculated one from the Open Quantum Materials Database", "slab": {"atoms": 32, "thickness_A": 21.0, "surface_cell": {"a": 5.97, "b": 7.08, "gamma": 114.5}}}, "values": {"mean_surface_energy_J_per_m2": null, "ionisation_energy_eV": null, "electron_affinity_eV": null}, "ground_state": {"method": "r²SCAN+rVV10", "program": "dft", "energy_above_hull_meV_per_atom": 45, "magnetic_order": "none"}, "notes_on_the_results": {"notes": ["As cut, the slab seems to have an electric field inside, from a polar cut or from charge that passes between its sides, and it wasn't relaxed. Another termination of this face needn't have one. Such a field tilts a slab's levels, and makes its energy depend on its thickness. So its figures are unreliable, and none is given as a value."], "on_the_method": {"known_error": "None applies, since it gives no value."}}, "run_times": {"this_property": ["The learned potential PET-OMat, first guess at the structure, which DFT may not use (8 atoms): 10 s on 4 vCPUs (Intel Xeon).", "The learned potential PET-OMat, screening and relaxations of candidate slabs, 4 runs (at most 128 atoms): from 43 s (1 face) to 4.3 min (13 faces) on 16 vCPUs (AMD EPYC), summing to 8.3 min.", "r²SCAN+rVV10 single point, 20 runs: from 15 s (16 atoms, 84 k-points) to 3.5 min (64 atoms, 40 k-points, cell with vacuum) on 16 vCPUs (AMD EPYC), summing to 26 min.", "r²SCAN+rVV10 single point, 8 runs: from 10 s (8 atoms, 128 k-points) to 3.7 min (48 atoms, 12 k-points, cell with vacuum) on 4 vCPUs, summing to 7.5 min.", "r²SCAN+rVV10 relaxation in a fixed cell (48 atoms, 8 k-points, cell with vacuum, 7 steps): 7 s on one H100 GPU.", "r²SCAN+rVV10 relaxation in a fixed cell, 4 runs (cell with vacuum): from 87 s (40 atoms, 16 k-points, 7 steps) to 2.9 min (64 atoms, 8 k-points, 7 steps) on 16 vCPUs (AMD EPYC), summing to 7.9 min.", "r²SCAN+rVV10 relaxation in a fixed cell (24 atoms, 16 k-points, cell with vacuum, 6 steps): 1.7 min on 4 vCPUs (Intel Xeon 6975P-C).", "r²SCAN+rVV10 single point with band energies, 3 runs (cell with vacuum): from 72 s (40 atoms, 16 k-points, bands at 20 k-points) to 2.4 min (64 atoms, 12 k-points, bands at 17 k-points) on 16 vCPUs (AMD EPYC), summing to 5.8 min.", "r²SCAN+rVV10 single point with band energies, 2 runs (8 atoms, bands at 1 k-point): 14 s (75 k-points) and 16 s (100 k-points) on 4 vCPUs (AMD EPYC).", "HSE06 single point with band energies, 2 runs (8 atoms, 75 k-points): 26 s (bands at 2 k-points) and 45 s (bands at 5 k-points) on 16 vCPUs (AMD EPYC).", "HSE06 single point (8 atoms, 75 k-points): 67 s on 16 vCPUs (AMD EPYC).", "HSE06 single point, 3 runs (cell with vacuum): from 88 s (24 atoms, 9 k-points) to 4.6 min (48 atoms, 6 k-points) on 16 vCPUs (AMD EPYC), summing to 11 min.", "Together these used 17 vCPU-hours and 7 s of an H100.", "These runs were for 6 cuts of its faces together."]}}